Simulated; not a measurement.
{"formula": "NbVGaC", "space_group": "P-6m2", "property": "relaxed structure and formation energy", "method": {"name": "r²SCAN", "program": "dft", "known_error": "On magnetic metals in our tests, it missed measured formation enthalpies by 0.08 eV per atom and volumes by 2% on average. Its competing phases and elements may have used any of our builds. Put on one zero, their energies agreed within 0.13 meV per atom in nine of ten, but about one magnetic run in fifty ended in another state."}, "notes": ["A learned potential took the relaxation's first steps, and DFT finished it. No distortion of lower symmetry was looked for, except any that an order of spins or orbitals brings, so the crystal may be unstable against one.", "The hull is built from a list of measured and predicted phases of these elements, in the same method. Most of those were relaxed by a learned potential and then loosely by DFT, which in a few left the potential's cell as it was.", "In our tests the cohesive energies of 22 transition metals missed by 0.4 eV per atom on average, and a compound carries its elements' errors in proportion.", "The states at the Fermi level are averaged over about 0.1 eV.", "A label such as Ga1 counts that element's sites, in the structure's order.", "The formation energy is relative to bcc Nb, bcc V, α-Ga and graphite.", "Our list of phases has no other structure of this formula, so none was compared."], "caution": "Some of these results are doubtful; see the notes after them.", "values": {"formation_energy_eV_per_atom": -0.564, "energy_above_hull_meV_per_atom": 31, "cohesive_energy_eV_per_atom": 5.95, "band_gap_eV": 0.0, "states_at_fermi_level_per_eV_per_atom": 0.46, "unenhanced_sommerfeld_coefficient_mJ_per_K2_per_mol_of_atoms": 1.09, "density_g_per_cm3": 7.11, "volume_Å3_per_atom": 13.18, "magnetic_order": "antiferromagnetic", "kind_of_order_is_decided_in_this_method": false, "net_moment_μB_per_formula_unit": 0.0, "dimensions_of_bonding": 3, "is_polar": false, "nearest_neighbours_Å": {"V–C": 2.03, "Nb–C": 2.18, "V–Ga": 2.7, "Nb–Ga": 2.83}, "neighbours": {"Nb": "3 C at 2.18 Å, 3 Ga at 2.83 Å, 3 V at 2.90 Å and 6 Nb at 3.04 Å", "V": "3 C at 2.03 Å, 3 Ga at 2.70 Å, 3 Nb at 2.90 Å and 6 V at 3.04 Å", "Ga1": "6 V at 2.70 Å and 6 Ga at 3.04 Å [anticuboctahedron]", "Ga2": "6 Nb at 2.83 Å and 6 Ga at 3.04 Å [anticuboctahedron]", "C": "3 V at 2.03 Å and 3 Nb at 2.18 Å [CV₃Nb₃ octahedron, angles 87 to 97°]"}, "lowest_mixture_of_other_formulas": [{"formula": "Nb2GaC", "space_group": "P6_3/mmc", "share_of_atoms": 0.5, "formation_energy_eV_per_atom": -0.604, "structure_is_from": "the Materials Project"}, {"formula": "V2GaC", "space_group": "P6_3/mmc", "share_of_atoms": 0.5, "formation_energy_eV_per_atom": -0.586, "structure_is_from": "the Materials Project"}], "energy_above_that_mixture_meV_per_atom": 31}, "structure": {"cell": {"a": 3.039, "c": 13.177}, "sites": [["Nb", "2g", 0, 0, 0.3317], ["V", "2h", "1/3", "2/3", 0.1561], ["Ga", "1a", 0, 0, 0], ["Ga", "1d", "1/3", "2/3", 0.5], ["C", "2i", "2/3", "1/3", 0.2335]], "relaxed_in": "r²SCAN", "before_relaxation": {"source": "a calculated one from the Open Quantum Materials Database", "space_group": "P-6m2", "cell": {"a": 3.054, "c": 13.233}, "sites": [["Nb", "2g", 0, 0, 0.3309], ["V", "2h", "1/3", "2/3", 0.1562], ["Ga", "1a", 0, 0, 0], ["Ga", "1d", "1/3", "2/3", 0.5], ["C", "2i", "2/3", "1/3", 0.2331]]}}, "notes_on_the_results": {"notes": ["Through its 3 C, Nb shares edges with 3 V, and corners with 6 Nb (Nb–C–Nb 88°) and 3 V. Through its 3 C, V shares edges with 3 Nb, and corners with 3 Nb and 6 V (V–C–V 97°). That count leaves out Ga.", "The magnetic order is undecided, since the lowest states are too close to rank with confidence. Only some starts reach its moments, and DFT often gives such a metal moments that the real one lacks, so this one's may not be real."]}, "run_times": {"relaxation_and_ground_state": ["The learned potential PET-OMat, first guess at the structure, which DFT may not use (8 atoms): 11 s on 4 vCPUs (AMD EPYC).", "r²SCAN single point, 11 runs: from 9 s (8 atoms, 432 k-points, light settings) to 86 s (16 atoms, 288 k-points, spin-polarised, light settings) on 4 vCPUs (Intel Xeon), summing to 5.0 min.", "r²SCAN single point, 7 runs (spin-polarised): from 17 s (16 atoms, 512 k-points) to 71 s (16 atoms, 288 k-points, light settings) on 16 vCPUs, summing to 4.2 min.", "r²SCAN relaxation (8 atoms, 432 k-points, 6 steps): 19 s on 4 vCPUs (Intel Xeon).", "r²SCAN relaxation, 2 runs: 11 s (8 atoms, 1,024 k-points, 4 steps) and 81 s (16 atoms, 512 k-points, spin-polarised, 5 steps) on 16 vCPUs (Intel Xeon).", "r²SCAN single point with band energies (16 atoms, 512 k-points, bands at 240 k-points, spin-polarised): 87 s on 16 vCPUs (Intel Xeon).", "Together these used 2.3 vCPU-hours."]}}